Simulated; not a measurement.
{"formula": "Mg6TiO8", "space_group": "Fm-3m", "property": "large polarons", "method": {"name": "r²SCAN, by Fröhlich's model and Feynman's solution of it, from the band masses, the Born charges and the vibrations at Γ", "program": "dft", "known_error": "In our tests on six simple semiconductors and halides, the electrons' coupling lay within 20% of the value that follows from measurements in five (listed by Devreese, arXiv:cond-mat/0004497) and was half of it in CuCl (whose measured phonon we took from memory), and holes, edges of d or f bands and compounds of Pb, Bi or Po weren't tested."}, "notes": ["Masses are in electron masses, at the polar phonons' energy from each band edge, and α is the Fröhlich coupling. The model leaves out short-range forces, which can trap a carrier whatever its α.", "Here k is in the reciprocal vectors of the cell that is given.", "The remaining notes are on the crystal's structure and ground state.", "In a wide-gap oxide of Ti, V, Nb, Ta, Mo or W, the gap in r²SCAN is typically 0 to 15% below the measured edge of absorption, by our tests."], "caution": "Some of these results are doubtful; see the notes after them.", "values": {"electron_frohlich_coupling": 5.86, "electron_polaron_binding_meV": null, "electron_polaron_mass_m_e": null, "hole_frohlich_coupling": 6.53, "hole_polaron_binding_meV": null, "hole_polaron_mass_m_e": null, "mean_longitudinal_polar_phonon_meV": 85}, "structure": {"cell": {"a": 8.427}, "sites": [["Mg", "24d", 0, 0.25, 0.25], ["Ti", "4a", 0, 0, 0], ["O", "8c", 0.25, 0.25, 0.25], ["O", "24e", 0.2319, 0, 0]], "relaxed_in": "r²SCAN", "starting_structure": "a calculated one, made by putting other elements into a structure from the Materials Project or the Crystallography Open Database and relaxing it with the learned potential PET-OMat"}, "ground_state": {"method": "r²SCAN", "program": "dft", "energy_above_hull_meV_per_atom": 32, "magnetic_order": "none"}, "notes_on_the_results": {"notes": ["ε∞ is 3.31 and ε₀ is 11.9, and 1/ε∞ − 1/ε₀, as a mean over directions, is 0.219. The longitudinal polar modes that screen most lie between 69 and 91 meV.", "Electrons, at X: the conductivity mass is 4.5, and α uses ⟨√m⟩² = 4.4. Summed over the polar modes, α is 5.86, and with a mean phonon of 85 meV the length √(ħ/2mω) is 3.2 Å. The polaron is bound by 554 meV, and its mass is 46. With the band's anisotropy, the coupling adds to the polaron's mass, to first order, as α = 7.32 would in a round band. By direction and band, the masses run from about 2.3 to 26 or more, so one mass stands for them only roughly. The polaron's binding and mass count as no value, since so strongly coupled a carrier may well trap itself and hop, which a large polaron's model doesn't describe. Many carriers would lie further from the edge than the band was followed, so the conductivity mass and the polaron's mass are rough.", "Holes, at a point near k = (0.24, 0.24, 0.05): the conductivity mass is 3.3, and α uses ⟨√m⟩² = 5.5. Summed over the polar modes, α is 6.53, and with a mean phonon of 85 meV the length √(ħ/2mω) is 2.9 Å. The polaron is bound by 631 meV, and its mass is 38. By direction and band, the masses run from about 1.4 to 12 or more, so one mass stands for them only roughly. The polaron's binding and mass count as no value, since so strongly coupled a carrier may well trap itself and hop, which a large polaron's model doesn't describe.", "Each band within 0.12 eV of an edge is calculated out to 0.4 Å⁻¹ from it, and interpolated smoothly between the calculated directions. The conductivity mass is from the carriers' mean squared speed in those bands, by Boltzmann's weights. Their kT is set to two fifths of the phonons' energy, so that a parabolic band's current would be carried at that energy.", "For the coupling and the range of masses, a band is taken as a parabola in each direction, which understates α and the polaron's mass where it flattens further out. Where it doesn't reach the phonons' energy, the parabola is fitted where it comes nearest to that, and is rough. In the coupling, a split-off band counts by its Boltzmann factor at 300 K, or is left out if it's over 0.04 eV away and flat in some direction. A polaron's mass is the conductivity mass times the factor that Feynman's whole solution gives for the ellipsoid that best fits its band."]}, "run_times": {"this_property": ["r²SCAN DFPT Γ-point phonons, permittivity and Born charges with their ground state (15 atoms, 4×4×4 k-mesh, further k-points of its own for the field's response): 20 s on 16 vCPUs (AMD EPYC).", "r²SCAN single point with band energies, 2 runs (15 atoms, 4×4×4 k-mesh): 6 s (bands at 1 k-point) and 10 s (bands at 56 k-points) on 4 vCPUs (AMD EPYC).", "r²SCAN single point with band energies (15 atoms, 4×4×4 k-mesh, bands at 204 k-points): 11 s on 16 vCPUs (AMD EPYC).", "Together these used 9.3 vCPU-minutes."]}}